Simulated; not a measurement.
{"formula": "Pr3Au3Bi4", "space_group": "I-43d", "property": "vacancy", "of": {"defect": "Bi vacancy", "ends_as": "Au on Bi's site beside a vacancy of Au", "charge": 0}, "method": {"name": "r²SCAN+rVV10 supercell, relaxed in a fixed cell", "program": "our DFT code", "known_error": "In 25 pure metals the vacancy's energy was 0.3 eV from the measured one on average and up to 1.1 eV off, and five vacancies other than O's in compounds with a gap were 0.2 to 1.1 eV too low; no alloy or metallic compound was checked, and of magnetic compounds only two oxides, whose O vacancies were 0.3 and 0.9 eV too high."}, "notes": ["It is in a supercell of 60 atoms that repeats every 10.3 Å.", "The 4f electrons of Pr are held in the core, so a vacancy's electrons or holes can't change their number here. If they do in the real crystal, the vacancy takes less energy.", "In the compound the chemical potential of Bi is at most its element's, and wherever it is lower, the vacancy costs less by as much.", "Only the neutral defect was calculated, though in a crystal with a gap a charged one may cost less.", "The values leave out spin–orbit coupling.", "The remaining notes are on the crystal's structure and ground state.", "Pr is calculated as trivalent, with its 4f electrons held in the core, so their moment and levels are left out. Its PAW file is pslibrary's, regenerated with an added f projector that was set by agreement with VASP.", "The ground state leaves out spin–orbit coupling, which may narrow or close its gap.", "Without spin–orbit coupling, the gap in r²SCAN+rVV10 of a compound of Pb, Bi or Po can be far wider than the real one, as it is in PbTe and Bi₂Te₃."], "caution": "The crystal's structure or ground state is in some doubt; see the notes after the results.", "values": {"formation_energy_with_its_atom_put_in_its_element_eV": 1.82, "the_same_with_no_atom_moved_eV": 2.75, "element_as": "rhombohedral Bi (space group R-3m)", "change_of_net_moment_without_4f_moments_muB": null}, "structure": {"cell": {"a": 10.26}, "sites": [["Pr", "12a", 0.375, 0, 0.25], ["Au", "12b", 0.875, 0, 0.25], ["Bi", "16c", 0.0881, 0.0881, 0.0881]], "relaxed_in": "r²SCAN+rVV10", "starting_structure": "a calculated one from the Materials Project"}, "ground_state": {"method": "r²SCAN+rVV10", "program": "our DFT code", "energy_above_hull_meV_per_atom": 0, "magnetic_order_without_4f_moments": "none"}, "notes_on_the_results": {"notes": ["Relaxing moves the nearest atoms: 3 Au by 0.02 to 2.58 Å inwards. One Au atom moves into the empty site and leaves its own, so the defect is an antisite beside a vacancy of Au. The distances that shorten by 0.4 Å or more, to under 3.6 Å, are 1 Au–Pr from 5.74 to 3.42 Å and 2 Au–Au from 4.80 to 2.80 Å.", "It has no moment in this cell, where both spins share an odd number of electrons equally, though a lone vacancy would have at least one unpaired. The crystal's gap in r²SCAN+rVV10 is 0.57 eV, and the vacancy leaves 1.0 electrons in it, about 0.2 eV above the valence band, and 1.0 empty states in it, about 0.2 eV above the valence band.", "A learned potential (PET-OMat) gave DFT its first guess. It also pushed the atoms around this vacancy to look for other minima, and the lowest that it reached in that way led DFT to the form that counts. Such a search can miss a still lower one. Also relaxed: the same site from its first guess, 0.80 eV higher (its largest move is Au's 0.14 Å and its highest filled level lies about 0.4 eV above the valence band).", "The remaining notes are on the crystal's structure and ground state.", "A further run in VASP shows that spin–orbit coupling may open, close or invert a gap in the ground state."]}, "run_times": {"this_property": ["The learned potential PET-OMat, relaxations of a supercell with a vacancy (59 atoms, 1 defect position): 33 s on 16 vCPUs (AMD EPYC).", "Our DFT code, r²SCAN+rVV10 relaxation in a fixed cell, 3 runs (9 k-points): from 68 s (59 atoms, 4 steps) to 83 s (60 atoms, 4 steps) on 16 vCPUs (AMD EPYC), summing to 3.8 min.", "Our DFT code, r²SCAN+rVV10 single point, 6 runs (59 atoms): from 46 s (9 k-points) to 2.6 min (9 k-points, spin-polarised) on 16 vCPUs (AMD EPYC), summing to 10 min.", "Our DFT code, r²SCAN+rVV10 single point, 2 runs (20 atoms): 18 s (3×3×3 k-mesh) and 49 s (96 k-points) on 4 vCPUs (AMD EPYC).", "Together these used 3.9 vCPU-hours.", "Its runs, timed or not, include those on the perfect crystal, but not any shared ones behind its element's energy."]}}